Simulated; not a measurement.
{"formula": "VO(SeO3)·H2O", "space_group": "P-1", "property": "dielectric response", "method": {"name": "r²SCAN+U+rVV10 (U = 1 eV on V) finite displacements for the vibrations and the Born charges, by forces and Berry phases, and HSE06 perturbation theory for the electronic permittivity, at 0 K, in its magnetic order", "program": "dft", "known_error": "In our tests of this method on magnetic insulators in which HSE06 gave a value, most of them with a U, the electronic permittivity was typically 5% from the measured one (12 crystals, whose mean errors reached 10%), and the static one typically 7% (15, many measured at room temperature, whose mean errors reached 21%), but no tested crystal was molecular or hydrogen-bonded or was made of layers or chains."}, "notes": ["Perturbation theory here doesn't take r²SCAN with spin, so the electronic permittivity is HSE06's, on the same structure.", "Harmonic stretches of bonds to H lie several per cent above the real ones.", "Any group that turns in the real crystal, and would add to the static permittivity, is held here in one orientation.", "The indices and the reflectance, at normal incidence, hold well below the gap and above the vibrations, and the polarisability is by Clausius and Mossotti's relation. A single permittivity is a mean over directions, and the single index and the reflectance follow from the mean electronic permittivity. The principal indices are listed lowest first, and the birefringence is their spread.", "Tensors have x along a and y in the plane of a and b, and a Born tensor is that of the atom at its site's listed position, with a row for each direction of the field. An element's sites are numbered in the structure's order.", "The listed frequencies are harmonic, at Γ and transverse, with each degenerate set given once. Stability away from Γ wasn't calculated.", "The remaining notes are on the crystal's structure and ground state.", "r²SCAN+U+rVV10 can choose the wrong magnetic order, or give one to a crystal that really has none.", "A U can give moments to a compound with one d electron that really has none, as it does the metal SrVO₃, and VO₂, whose ions really pair."], "caution": "The crystal's structure or ground state is in some doubt; see the notes after the results.", "structure": {"cell": {"a": 5.815, "b": 6.062, "c": 6.291, "alpha": 93.61, "beta": 101.22, "gamma": 116.16}, "sites": [["V", "2i", 0.2272, 0.2091, 0.1891], ["H", "2i", 0.3122, 0.7974, 0.0496], ["H", "2i", 0.4777, 0.8893, 0.2938], ["Se", "2i", 0.1524, 0.3082, 0.6596], ["O", "2i", 0.1105, 0.4016, 0.2102], ["O", "2i", 0.1271, 0.1111, 0.8584], ["O", "2i", 0.3071, 0.192, 0.5129], ["O", "2i", 0.3611, 0.9201, 0.1787], ["O", "2i", 0.3977, 0.5776, 0.8066]], "relaxed_in": "r²SCAN+U+rVV10 (U = 1 eV on V)", "starting_structure": "a calculated one from the Materials Project"}, "values": {"static_permittivity": 10.4, "electronic_permittivity": 3.38, "ionic_permittivity": 6.99, "refractive_index": 1.84, "principal_refractive_indices": [1.729, 1.884, 1.899], "birefringence": 0.17, "reflectance_below_the_gap": 0.087, "electronic_polarisability_Å3_per_formula_unit": 10.2, "static_permittivity_tensor": [[10.7, 6.0, -2.9], [6.0, 10.7, -2.29], [-2.9, -2.29, 9.75]], "electronic_permittivity_tensor": [[3.1, 0.15, -0.18], [0.15, 3.53, 0.03], [-0.18, 0.03, 3.52]], "born_charges_e": [{"site": "V", "mean": 3.75, "tensor": [[3.48, 0.09, -0.36], [0.67, 3.74, 0.03], [0.09, 0.32, 4.01]]}, {"site": "H1", "mean": 0.56, "tensor": [[0.51, -0.02, -0.09], [-0.03, 0.51, 0.12], [-0.05, 0.08, 0.65]]}, {"site": "H2", "mean": 0.63, "tensor": [[0.83, -0.18, 0.49], [-0.18, 0.47, -0.27], [0.27, -0.14, 0.6]]}, {"site": "Se", "mean": 3.13, "tensor": [[2.21, 0.72, -0.5], [0.13, 3.74, 0.05], [-0.9, 0.01, 3.44]]}, {"site": "O1", "mean": -1.32, "tensor": [[-1.69, 0.7, 0.13], [0.56, -1.3, -0.05], [0.19, -0.14, -0.97]]}, {"site": "O2", "mean": -2.0, "tensor": [[-0.85, -0.83, 0.45], [-0.4, -2.33, 0.85], [-0.15, 0.61, -2.83]]}, {"site": "O3", "mean": -1.76, "tensor": [[-1.43, 0.11, 0.25], [0.27, -1.14, 0.11], [0.91, -0.17, -2.71]]}, {"site": "O4", "mean": -1.25, "tensor": [[-1.41, 0.34, -0.12], [0.32, -1.27, 0.08], [-0.08, -0.02, -1.07]]}, {"site": "O5", "mean": -1.74, "tensor": [[-1.66, -0.93, -0.26], [-1.35, -2.42, -0.93], [-0.3, -0.56, -1.12]]}], "infrared_active_frequencies_cm-1": [119, 138, 147, 190, 207, 235, 252, 268, 314, 324, 356, 393, 410, 505, 527, 568, 600, 641, 738, 839, 996, 1650, 3474, 3681], "permittivity_that_each_adds": [2.94, 0.4, 0.2, 0.18, 0.22, 0.17, 0.34, 0.16, 0.2, 0.03, 0.02, 0.3, 0.25, 0.41, 0.17, 0.07, 0.52, 0.05, 0.1, 0.12, 0.09, 0.02, 0.02, 0.01], "other_optical_frequencies_cm-1": [113, 126, 131, 142, 153, 169, 207, 218, 227, 267, 306, 327, 349, 386, 428, 463, 501, 512, 530, 626, 696, 711, 841, 1005, 1662, 3473, 3676], "highest_polar_longitudinal_frequency_cm-1": 3692}, "ground_state": {"method": "r²SCAN+U+rVV10", "program": "dft", "energy_above_hull_meV_per_atom": 8, "magnetic_order": "antiferromagnetic", "kind_of_order_is_decided_in_this_method": false}, "notes_on_the_results": {"notes": ["Light that passes straight through the layers has indices of 1.866 and 1.899, which differ by 0.033.", "For a field straight across the layers the static permittivity is 5.32. Of the 6.99 that the ions add to the mean permittivity, 2.94 comes from the vibration at 119 cm⁻¹ (kinetic energy 77% O and 15% H). The polar vibrations' mean frequency, weighted by what each adds and taken over inverse squares, is 161 cm⁻¹.", "The lowest optical vibration's kinetic energy is 46% O, 27% V and 26% Se, and the highest one's 94% H.", "The structure's symmetry forbids piezoelectricity.", "For comparison, the crystal was relaxed again and calculated wholly in PBEsol, with a U of 2.4 eV on V, without dispersion forces. Its volume there is the same. Its gap on the k-mesh is then 2.02 eV. That gives a mean electronic permittivity of 3.96 and a static one of 9.58, with the lowest vibration at 111 cm⁻¹. That relaxation, and any run in PBEsol with phonons or Berry phases, count in this record's times, but not in its values.", "The remaining notes are on the crystal's structure and ground state.", "The magnetic order is undecided, since the lowest states are too close to rank with confidence.", "The gap depends on the order: in r²SCAN+U+rVV10 and on the same k-points, another state, with a net moment of 1.0 μB per formula unit, has a gap that is 0.19 eV narrower."]}, "run_times": {"this_property": ["r²SCAN+U+rVV10 finite-difference Γ-point phonons with their ground state (36 atoms, 48 k-points, spin-polarised): 49 min on 16 vCPUs (Intel Xeon).", "r²SCAN+U+rVV10 single point with Berry-phase polarisation, 55 runs (36 atoms, 75 k-points, spin-polarised): 29 s to 2.2 min each on 16 vCPUs, summing to 68 min.", "HSE06 single point (36 atoms, 12 k-points, spin-polarised): 3.1 min on 16 vCPUs (AMD EPYC).", "HSE06 DFPT permittivity and Born charges with their ground state (36 atoms, 12 k-points, further k-points of its own for the field's response, spin-polarised): 14 min on 32 vCPUs (Intel Xeon).", "PBEsol+U single point, 2 runs (36 atoms, 32 k-points, spin-polarised): 10 to 13 s each on 16 vCPUs (AMD EPYC).", "PBEsol+U search for the lowest filling of the orbitals (36 atoms, 8 k-points, spin-polarised, light settings): 23 s on 4 vCPUs (AMD EPYC).", "PBEsol+U relaxation, 2 runs (36 atoms, spin-polarised): 35 s (108 k-points, 2 steps) and 45 s (32 k-points, 13 steps) on 16 vCPUs (AMD EPYC).", "PBEsol+U single point with band energies, 3 runs (36 atoms, 108 k-points, spin-polarised): from 35 s (bands at 45 k-points) to 45 s (bands at 107 k-points) on 16 vCPUs (AMD EPYC), summing to 2.0 min.", "PBEsol+U DFPT Γ-point phonons, permittivity and Born charges with their ground state (36 atoms, 48 k-points, further k-points of its own for the field's response, spin-polarised): 8.6 min on 16 vCPUs (Intel Xeon).", "Together these used 43 vCPU-hours."]}}